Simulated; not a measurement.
{"formula": "Mo5SiP2", "space_group": "Immm", "property": "electric field gradients and quadrupole couplings", "method": {"name": "r²SCAN", "program": "dft", "known_error": "In our tests on 74 crystals, 83 quadrupole couplings of various elements lay typically 10% from the measured ones, and within 25% four times in five, though small ones can be far off."}, "notes": ["The gradients are for atoms at rest. Vzz is the tensor's principal value of largest size. A coupling is the size of eQVzz/h, for the isotope's tabulated quadrupole moment Q (Stone, IAEA, INDC(NDS)-0833, 2021). A site's number counts its element's sites in the structure's order."], "caution": "Some of these results are doubtful; see the notes after them.", "structure": {"cell": {"a": 3.171, "b": 6.295, "c": 11.756}, "sites": [["Mo", "2a", 0, 0, 0], ["Mo", "8l", 0, 0.2448, 0.3674], ["Si", "2d", 0.5, 0, 0.5], ["P", "4i", 0, 0, 0.2135]], "relaxed_in": "r²SCAN", "starting_structure": "a calculated one from the Alexandria database"}, "values": {"sites": {"Mo1": {"Vzz_1e21_V_per_m2": 3.93, "asymmetry": 0.63, "Vzz_axis": "along b", "isotope": "95Mo", "quadrupole_coupling_size_MHz": 2.09, "highest_NQR_line_MHz": 0.587}, "Mo2": {"Vzz_1e21_V_per_m2": -6.15, "asymmetry": 0.92, "Vzz_axis": "at 25° to its shortest bond (to P)", "isotope": "95Mo", "quadrupole_coupling_size_MHz": 3.27, "highest_NQR_line_MHz": 0.878}, "Si": {"Vzz_1e21_V_per_m2": -2.58, "asymmetry": 0.21}, "P": {"Vzz_1e21_V_per_m2": 2.11, "asymmetry": 0.28}}}, "ground_state": {"method": "r²SCAN", "program": "dft", "energy_above_hull_meV_per_atom": 117, "magnetic_order": "none"}, "notes_on_the_results": {"notes": ["By Löwdin's projections, Mo1's d orbitals hold 5.20 electrons, and dxy + dx²−y² − (dxz + dyz)/2 − dz² is +0.07, with z along the axis of Vzz; Mo2's d orbitals hold 5.49 electrons, and dxy + dx²−y² − (dxz + dyz)/2 − dz² is −0.05, with z along the axis of Vzz. These counts move charge from anions to cations, so they compare only between sites with like neighbours, and to about 0.03 electron. A positive imbalance makes Vzz more positive, but uneven p orbitals, which aren't counted, often outweigh it.", "At Si and P, a coarser mesh of k-points may change the gradient by up to a quarter, or by 0.04 × 10²¹ V/m² where it is small.", "Where the asymmetry is near 1, Vzz's sign and axis say little."]}, "run_times": {"this_property": ["r²SCAN single point with electric field gradients, 2 runs (8 atoms): 11 s (1,568 k-points) and 13 s (3,645 k-points) on 16 vCPUs (AMD EPYC).", "r²SCAN single point (8 atoms, 960 k-points): 28 s on 4 vCPUs (AMD EPYC).", "Together these used 8.3 vCPU-minutes."]}}